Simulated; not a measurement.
{"formula": "Mg14CdZnO16", "space_group": "P4/mmm", "property": "Bader charges", "method": {"name": "r²SCAN, with Bader's analysis of the density", "program": "our DFT code", "known_error": "In our tests on over 100 crystals, our DFT code's and VASP's mean charges of an element differed by 0.01 e in the median, and by about 0.3 e at most, in perchlorates, where our DFT code's match a calculation with all the electrons."}, "notes": ["Sites are numbered by element in the order of the structure's list, and are given only where an element's atoms differ by 0.05 e or more.", "A Bader charge is not an oxidation state: in a salt it's usually smaller, and in an alloy it also counts how the atoms share the space.", "Our own script averages the atoms' charges, and gives any maximum of the density on a bond between two like atoms of a non-metal or metalloid to those atoms.", "The remaining notes are on the crystal's structure and ground state.", "The gap in r²SCAN is typically 20 to 30% too narrow, by our tests."], "structure": {"cell": {"a": 8.503, "c": 4.259}, "sites": [["Mg", "2e", 0, 0.5, 0.5], ["Mg", "4k", 0.2526, 0.2526, 0.5], ["Mg", "4l", 0.2554, 0, 0], ["Mg", "4n", 0.2507, 0.5, 0], ["Cd", "1b", 0, 0, 0.5], ["Zn", "1d", 0.5, 0.5, 0.5], ["O", "1a", 0, 0, 0], ["O", "1c", 0.5, 0.5, 0], ["O", "2f", 0, 0.5, 0], ["O", "4j", 0.2499, 0.2499, 0], ["O", "4m", 0.265, 0, 0.5], ["O", "4o", 0.2495, 0.5, 0.5]], "relaxed_in": "r²SCAN", "starting_structure": "a calculated one from the Materials Project"}, "values": {"mean_charges_e": {"Mg": 1.75, "Cd": 1.22, "Zn": 1.3, "O": -1.68}, "charges_of_unlike_sites_e": {"O1": -1.56, "O2": -1.61, "O3": -1.74, "O4": -1.74, "O5": -1.66, "O6": -1.67}, "mean_basin_volumes_Å3": {"Mg": 4.5, "Cd": 12.2, "Zn": 8.6, "O": 14.0}}, "ground_state": {"method": "r²SCAN", "program": "our DFT code", "energy_above_hull_meV_per_atom": 37, "magnetic_order": "none"}, "run_times": {"this_property": ["Our DFT code, r²SCAN single point with Bader charges (32 atoms, 108 k-points): 30 s on 4 vCPUs (AMD EPYC)."]}}